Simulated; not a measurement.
{"formula": "La3AuO6", "space_group": "P2/m", "property": "large polarons", "method": {"name": "r²SCAN, by Fröhlich's model and Feynman's solution of it, from the band masses, the Born charges and the vibrations at Γ", "program": "dft", "known_error": "In our tests on six simple semiconductors and halides, the electrons' coupling lay within 20% of the value that follows from measurements in five (listed by Devreese, arXiv:cond-mat/0004497) and was half of it in CuCl (whose measured phonon we took from memory), and holes, edges of d or f bands and compounds of Pb, Bi or Po weren't tested."}, "notes": ["Spin–orbit coupling is left out. Where an edge is made of the levels of Au, other than s levels, it can change that carrier's mass severalfold, and the other values change with the mass.", "Masses are in electron masses, at the polar phonons' energy from each band edge, and α is the Fröhlich coupling. The model leaves out short-range forces, which can trap a carrier whatever its α.", "Here k is in the reciprocal vectors of the cell that is given.", "The remaining notes are on the crystal's structure and ground state.", "In our tests on compounds of Rh, Ir, Pd, Pt or Au with oxygen or a halogen, the gap in r²SCAN was typically 30 to 50% narrower than HSE06's, which may itself be too wide."], "structure": {"cell": {"a": 3.993, "b": 5.75, "c": 6.978, "beta": 104.17}, "sites": [["La", "1a", 0, 0, 0], ["La", "2n", 0.3859, 0.5, 0.726], ["Au", "1c", 0, 0, 0.5], ["O", "2j", 0.5, 0.2536, 0], ["O", "4o", 0.1378, 0.2494, 0.3335]], "relaxed_in": "r²SCAN", "starting_structure": "a calculated one, made by putting other elements into a structure from the Materials Project or the Crystallography Open Database and relaxing it with the learned potential PET-OMat"}, "values": {"electron_frohlich_coupling": 3.22, "electron_polaron_binding_meV": 174, "electron_polaron_mass_m_e": 3.0, "hole_frohlich_coupling": null, "hole_polaron_binding_meV": null, "hole_polaron_mass_m_e": null, "mean_longitudinal_polar_phonon_meV": 52}, "ground_state": {"method": "r²SCAN", "program": "dft", "energy_above_hull_meV_per_atom": 0, "magnetic_order": "none"}, "notes_on_the_results": {"notes": ["ε∞ is 4.82 and ε₀ is 18.3, and 1/ε∞ − 1/ε₀, as a mean over directions, is 0.153. The longitudinal polar modes that screen most lie between 18 and 80 meV. One mean stands for them only roughly.", "Electrons, at the zone-boundary point k = (0, 0.5, 0.5): the conductivity mass is 1.3, and α uses ⟨√m⟩² = 1.5. Summed over the polar modes, α is 3.22, and with a mean phonon of 52 meV the length √(ħ/2mω) is 7.0 Å. The polaron is bound by 174 meV, and its mass is 3.0. With the band's anisotropy, the coupling is taken to add to the polaron's mass as α = 3.68 would in a round band. By direction and band, the masses run from about 0.71 to 4.1 or more, so one mass stands for them only roughly.", "Holes, at the zone-boundary point k = (0.5, 0.5, −0.5): the conductivity mass is 1.6, and α uses ⟨√m⟩² = 2.1. Summed over the polar modes, α is 3.72, and with a mean phonon of 52 meV the length √(ħ/2mω) is 6.0 Å. The polaron is bound by 204 meV, and its mass is 3.5. By direction and band, the masses run from about 1.3 to 8.4 or more, so one mass stands for them only roughly. So heavy a carrier, with so short a length, may really be a small polaron, which this model doesn't describe. None of these numbers for the holes counts as a value, since their band is so far from a parabola that the fitted conductivity mass may be far too light, and since in r²SCAN another valley at the zone-boundary point k = (0, 0.5, 0.5), or a flat stretch of the band, lies within 0.05 eV of their edge, and the model leaves that out.", "The remaining notes are on the crystal's structure and ground state.", "The crystal's relaxation began in space group P-1 with 10 atoms in the primitive cell, and ended within 0.03 Å of the higher symmetry of space group P2/m."]}, "run_times": {"this_property": ["r²SCAN DFPT Γ-point phonons, permittivity and Born charges with their ground state (10 atoms, 90 k-points, further k-points of its own for the field's response): 25 s on 16 vCPUs (AMD EPYC).", "r²SCAN single point with band energies, 2 runs (10 atoms, 60 k-points, bands at 189 k-points): 6 to 11 s each on 16 vCPUs.", "r²SCAN single point with band energies, 3 runs (10 atoms, 60 k-points): from 16 s (bands at 22 k-points) to 24 s (bands at 44 k-points) on 4 vCPUs (Intel Xeon), summing to 59 s.", "Together these used 15 vCPU-minutes."]}}